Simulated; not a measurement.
{"formula": "Zr6MoBi2", "space_group": "P-62m", "property": "optical response and colour of a metal", "method": {"name": "r²SCAN", "program": "dft", "known_error": "In our tests on 21 metals, its reflectance near 633 nm missed the measured one by 4 percentage points in the median, but by 19 to 28 in copper, TiN and AuAl₂, and in an earlier test by 38 in VN."}, "notes": ["The spectrum is that of independent particles, without local fields or spin–orbit coupling. The free electrons' damping isn't calculated, but taken as 0.1 eV. The transitions between bands are smeared by 0.1 eV, and their lifetimes, which would smooth peaks and dips, are left out.", "A reflectance is a flat surface's at normal incidence, and the colour is that of its mirror reflection in daylight. They and ε are means over polarisations. The film is free-standing and has that mean ε, and the sunlight is AM1.5G. The sphere is far smaller than the wavelength, and a value for a range is a mean over photon energy.", "The lowest plasmon is taken as the first energy at which ε₁ rises through zero with an ε₂ under 2, or under 5 if that zero is sharp. The strongest peak of energy loss can lie far higher. Over 8 eV ε₁ often grazes zero, so the plasmon can be many eV wide, and another zero could have counted. Its energy hasn't been tested against measurement."], "values": {"unscreened_plasma_energy_of_free_electrons_eV": 2.36, "least_unscreened_plasma_energy_over_polarisations_eV": 1.86, "polarisation_of_plasmon_and_onset": "along c", "lowest_plasmon_eV": 16.84, "interband_onset_eV": null, "reflectance_percent": {"450 nm": 48, "550 nm": 51, "633 nm": 54, "650 nm": 55}, "permittivity_at_633_nm": {"ε1": 1.8, "ε2": 22}, "interband_ε2": {"0.5 eV": 83, "0.75 eV": 55, "1 eV": 46, "1.25 eV": 34, "1.5 eV": 26, "2 eV": 22, "3 eV": 16, "5 eV": 11}, "colour_CIELAB": {"L*": 77, "a*": 0, "b*": 2, "C*": 2}, "sunlight_absorbed_by_an_opaque_piece_percent": 43, "daylight_through_a_10_nm_film_percent": 22, "width_of_hyperbolic_range_eV": 0.0, "absorption_of_a_small_sphere_in_water_um2_per_um3": {"400 to 700 nm": 13, "700 to 1350 nm": 4.7}, "mean_interband_ε2_from_800_to_2500_nm": 45}, "structure": {"cell": {"a": 7.971, "c": 3.738}, "sites": [["Zr", "3f", 0.3962, 0, 0], ["Zr", "3g", 0.7566, 0, 0.5], ["Mo", "1a", 0, 0, 0], ["Bi", "2d", "1/3", "2/3", 0.5]], "relaxed_in": "r²SCAN", "starting_structure": "a calculated one from the Alexandria database"}, "ground_state": {"method": "r²SCAN", "program": "dft", "energy_above_hull_meV_per_atom": 14, "magnetic_order": "none"}, "notes_on_the_results": {"notes": ["The free electrons' plasma energy is 2.36 eV (1.9 across c and 3.1 along c). The plasmon is given for light polarised along c, where the crystal conducts best. That polarisation's ε₁ first rises through zero at 0.40 eV, but with an ε₂ of 92 that is too damped to count as a plasmon. The lowest zero that is sharp, or has little loss, is the plasmon at 16.84 eV.", "For light polarised along c, the ε₂ of the transitions between bands is already over 1 at 0.3 eV, the lowest energy that is looked at, so no onset is given. A clear window, in which it stays under 1 just above the plasmon, is looked for only where the plasmon lies under 5 eV.", "At 633 nm, by axis, ε is 3.4 + 26i across c and −1.2 + 16i along c. Depending on the polarisation, it reflects 56% across c and 52% along c, a contrast of 4 points.", "The absorption of a small sphere of it in water has no strong, clear peak between 0.5 and 5 eV, but rises to 48 μm² per μm³ by 5 eV. The sphere's plasmon needs ε₁ near −3.5 and a small ε₂.", "From 0.92 eV to 2.03 eV, ε₁ is negative for one polarisation and positive for another, and that is the widest of several such stretches. But to count as hyperbolic it has to be larger in size than ε₂ in both, and no such range is 0.05 eV wide. Within that stretch it comes nearest at 1.76 eV, where ε is 6.7 + 24i across c and −6.1 + 19i along c."]}, "run_times": {"this_property": ["r²SCAN single point with independent-particle optics (9 atoms, 432 k-points, 153 bands, k·p interpolation between the k-points): 1.7 min on 4 vCPUs (AMD EPYC)."]}}